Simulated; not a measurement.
{"formula": "ZrGeTeSe3", "space_group": "Cmc2_1", "property": "Bader charges", "method": {"name": "r²SCAN+rVV10, with Bader's analysis of the density", "program": "our DFT code", "known_error": "In our tests on over 100 crystals, our DFT code's and VASP's mean charges of an element differed by 0.01 e in the median, and by about 0.3 e at most, in perchlorates, where our DFT code's match a calculation with all the electrons."}, "notes": ["Sites are numbered by element in the order of the structure's list, and are given only where an element's atoms differ by 0.05 e or more.", "A Bader charge is not an oxidation state: in a salt it's usually smaller, and in an alloy it also counts how the atoms share the space.", "Our own script averages the atoms' charges, and gives any maximum of the density on a bond between two like atoms of a non-metal or metalloid to those atoms.", "The values leave out spin–orbit coupling.", "The remaining notes are on the crystal's structure and ground state.", "Without spin–orbit coupling, a narrow gap in r²SCAN+rVV10 of a compound of Sb, Te, Hg or Tl can be too wide as well as too narrow."], "values": {"mean_charges_e": {"Zr": 1.87, "Ge": 0.36, "Te": -0.39, "Se": -0.61}, "charges_of_unlike_sites_e": {"Se1": -0.89, "Se2": -0.48, "Se3": -0.47}, "mean_basin_volumes_Å3": {"Zr": 13.6, "Ge": 19.1, "Te": 35.6, "Se": 31.1}}, "structure": {"cell": {"a": 3.82, "b": 16.163, "c": 10.479}, "sites": [["Zr", "4a", 0, 0.154, 0], ["Ge", "4a", 0, 0.2768, 0.194], ["Te", "4a", 0, 0.1117, 0.7153], ["Se", "4a", 0, 0.2332, 0.4192], ["Se", "4a", 0, 0.3958, 0.6766], ["Se", "4a", 0, 0.4676, 0.4803]], "relaxed_in": "r²SCAN+rVV10", "starting_structure": "a calculated one from the Open Quantum Materials Database"}, "ground_state": {"method": "r²SCAN+rVV10", "program": "our DFT code", "energy_above_hull_meV_per_atom": 43, "magnetic_order": "none"}, "run_times": {"this_property": ["Our DFT code, r²SCAN+rVV10 single point with Bader charges (12 atoms, 120 k-points): 52 s on 4 vCPUs (AMD EPYC)."]}}